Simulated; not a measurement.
{"material": "amorphous In₂O₃", "defect": "Mo in place of In", "method": "These results are calculated by density functional theory, in the hybrid HSE06 unless a key names another functional. The film is modelled by 6 periodic cells, with no surface, which were chosen from 8 for a low energy and a wide gap. First the learned potential PET-MAD-S 1.6 quenched them from the melt at about 60 K/ps, with springs to keep hot anions from pairing. r²SCAN then aged each by keeping whichever of over 100 local disturbances lowered it, and r²SCAN+rVV10 relaxed it to zero stress. Plain r²SCAN then relaxed its atoms once more. Each site is a random In atom of a cell. The film only relaxes about the defect, and isn't melted or annealed with it, so an impurity that was there during growth may be bonded otherwise. Our plane-wave PAW DFT code relaxed each charge at fixed volume and spin, first in r²SCAN (500 eV) from distorted starts and from the neighbouring charges' structures, and then in HSE06 (450 eV) from the best of those, at the k-point (¼, ¼, ¼), with Γ too for the band edges. Spin–orbit coupling and zero-point motion are left out. Charged cells have Kumagai and Oba's correction, and vertical levels that of Gake et al., both in our own code, with the film's dielectric constants from perturbation theory in r²SCAN, at Γ in one to three of its cells.", "known_error": "In our tests, mostly on vacancies, H and main-group guests in oxides and nitrides, a site's thermodynamic level in HSE06 moved by 0.05 eV in VASP at the same structures (root mean square), by 0.2 in a cell four times as large, and by 0.2 with 60% more starts, which moved a mean of six sites by 0.1. Most hardly moved, and a few by 1 eV or more. Those starts moved HSE06's vertical levels by 0.4 eV, and formation energies in both HSE06 and r²SCAN by 0.2, apart from two sites in Si₃N₄. Where we compared them, HSE06's gaps of such cells lay from about 1.5 eV under measured ones (SiO₂ and AlN) to about 1 over (Nb₂O₅), so whether a level near an edge is in a real film's gap isn't settled.", "check_against_measurements": "In HSE06, eleven vertical levels in amorphous oxides were 0.9 eV from measured absorption, photoemission and detrapping energies (root mean square), which misses our bar of 0.6, though an absorption also has the attraction that these leave out. The error in a change was 1.2 eV, against 2.1 for predicting none. HSE06's thermodynamic levels in two silicate glasses failed against redox potentials in melts: under 80% of pairs were in order, and changes were worse than predicting none. A melt compensates each charge and these cells don't, and the errors follow the defect's charge, by about 1 eV for each unit.", "definitions": "A level is the Fermi level at which two relaxed charges are equal in energy, whatever barrier lies between them. A vertical level keeps the atoms of its first charge, and has no attraction between electron and hole. Each method's edges are its own highest filled and lowest empty levels of the same cell with nothing added. They can be tail states, and they and the film's own traps can lie on the miscoordinated atoms that a fast quench leaves. U is the level at which a charge gains an electron less that at which it loses one. It is given only at sites where every carrier is on or beside the defect, and the spin on the Mo changes in both steps with no bond between anions made or broken, so its mean needn't be the difference of the mean levels. A carrier counts as spread if under about half of it lies in a sphere of 15 atoms' volume. So small a cell can't hold a shallow, hydrogen-like state. A state with no unpaired electron is spin-restricted. Each method has its own state of each charge, which is the lowest that it found, except that one with a spread carrier has to be 0.7 eV lower to count, and one with a carrier trapped elsewhere 0.5 eV. Charges that weren't tried can be lower, as the film itself can trap further carriers. A bond is any contact within 0.45 Å of the covalent radii's sum that no third atom bridges at over 80°. Formation energies have the Fermi level at the method's own valence edge, and exchange atoms with bcc Mo and tetragonal In. They leave out what the glass itself gained, where undoing the defect shows a gain. If the Mo held all the change, its formal valence would be the charge plus 3. An atom's spin or share is that in its Voronoi cell.", "charges_tried": ["+3", "+2", "+1", "0", "−1"], "site": "1 of 6", "place_angstrom": [9.65, 4.87, 6.31], "bonds_of_the_In_that_was_there_in_r2scan": "O at 2.13, O at 2.19, O at 2.22, O at 2.27, O at 2.29, O at 2.39 Å", "the_host_cells_atoms_by_number_of_bonds_in_r2scan": {"In": {"5": 13, "6": 28, "7": 1}, "O": {"3": 12, "4": 51}}, "structure_before_relaxing_made_from_the_r2scan_host": {"lattice_angstrom": [[11.032, 0.12, -0.12], [0.121, 11.403, -0.137], [-0.122, -0.139, 10.785]], "positions_angstrom": {"In1": [1.84, 6.7, 9.29], "In2": [7.88, 2.33, 7.94], "In3": [6.54, 10.0, 7.52], "In4": [6.27, 4.1, 5.9], "In5": [9.14, 10.82, 5.7], "In6": [10.49, 5.0, 2.98], "In7": [1.48, 9.78, 8.03], "In8": [4.71, 3.44, 9.56], "In9": [9.07, 2.32, 4.21], "In10": [7.63, 8.54, 10.56], "In11": [1.3, 7.07, 5.53], "In12": [3.9, 9.38, 10.35], "In13": [7.4, 5.58, 8.67], "In14": [5.98, 8.79, 2.44], "In15": [9.4, 11.39, 9.0], "In16": [10.43, 6.89, 0.0], "In17": [6.09, 0.4, -0.04], "In18": [8.51, 10.86, 2.52], "In19": [4.2, 5.75, 4.13], "In20": [5.63, 0.68, 4.68], "In21": [3.38, 11.33, 2.55], "In22": [8.11, 2.72, 0.98], "In23": [0.84, 10.87, 4.02], "In24": [10.73, 3.53, 9.24], "In25": [0.56, 1.65, 6.93], "In26": [2.47, 4.25, 6.71], "In27": [9.64, 7.98, 3.02], "In28": [0.61, 9.61, 0.47], "In29": [5.18, 3.11, 2.17], "In30": [4.46, 6.92, 7.6], "In31": [0.08, 1.75, 1.26], "In32": [7.37, 5.61, 2.56], "In33": [3.83, 9.44, 5.34], "In34": [2.07, 2.82, 3.87], "In35": [2.38, 7.63, 2.38], "In36": [2.73, 0.99, 10.05], "In37": [7.23, 7.51, 5.22], "In38": [3.84, 1.33, 7.13], "In39": [9.63, 8.28, 7.76], "In40": [2.28, 4.39, 0.65], "In41": [5.04, 6.34, 0.45], "O42": [11.32, 8.32, 9.04], "O43": [1.25, 2.34, 10.48], "O44": [8.19, 3.18, 5.94], "O45": [7.68, 1.35, 9.94], "O46": [2.03, 0.44, 7.96], "O47": [2.35, 4.81, 4.66], "O48": [10.49, 6.82, 6.45], "O49": [4.59, 5.3, 6.25], "O50": [3.22, 8.25, 8.75], "O51": [1.77, 9.74, 2.3], "O52": [2.76, 11.08, 4.61], "O53": [3.21, 3.07, 8.21], "O54": [5.43, 2.2, 6.05], "O55": [7.74, 0.29, 7.35], "O56": [4.25, 8.27, 1.21], "O57": [9.4, 1.28, 2.34], "O58": [3.17, 7.62, 4.33], "O59": [4.07, -0.02, 0.77], "O60": [2.27, 2.23, 5.83], "O61": [5.77, 9.8, 9.49], "O62": [5.76, 6.7, 9.25], "O63": [0.51, 6.91, 3.53], "O64": [2.31, 6.27, 7.27], "O65": [6.32, 3.76, 8.32], "O66": [4.71, 1.2, 9.24], "O67": [3.56, 5.47, -0.8], "O68": [9.75, 8.83, 0.98], "O69": [7.11, 10.25, 1.09], "O70": [8.75, 7.01, 9.4], "O71": [9.45, 6.16, 1.63], "O72": [8.15, 9.0, 6.35], "O73": [1.39, 7.55, 0.58], "O74": [6.29, 4.51, 0.84], "O75": [9.89, 3.36, 0.29], "O76": [3.86, 2.96, 0.55], "O77": [7.71, 0.51, 4.41], "O78": [5.44, 8.33, 6.4], "O79": [8.49, 3.82, 2.78], "O80": [10.48, 10.32, 7.35], "O81": [6.51, 1.6, 1.68], "O82": [0.45, 3.77, 7.38], "O83": [7.8, 9.0, 3.48], "O84": [1.85, 9.01, 6.16], "O85": [5.81, 4.33, 3.77], "O86": [10.61, 3.81, 4.65], "O87": [10.48, 0.92, 5.24], "O88": [7.49, 5.86, 6.55], "O89": [0.61, 5.17, 10.15], "O90": [10.02, 1.73, 8.23], "O91": [4.06, 1.83, 3.42], "O92": [5.01, 10.98, 6.34], "O93": [8.71, 6.36, 4.12], "O94": [8.34, 9.6, 8.96], "O95": [6.86, 7.3, 1.11], "O96": [2.03, 10.34, 10.03], "O97": [5.9, 6.99, 3.65], "O98": [10.11, 9.96, 3.85], "O99": [1.35, 1.07, 2.79], "O100": [1.04, 3.75, 2.24], "O101": [5.05, 10.3, 3.54], "O102": [3.52, 5.69, 2.01], "O103": [8.98, 4.29, 8.34], "O104": [10.66, 11.5, -0.05], "Mo105": [9.65, 4.87, 6.31]}}, "gap_in_hse06_ev": 2.2, "gap_in_r2scan_ev": 1.18, "levels": [{"charges": "+3/+2", "above_valence_edge_in_hse06_ev": 1.79, "below_conduction_edge_in_hse06_ev": 0.4, "above_valence_edge_in_r2scan_ev": 1.19}, {"charges": "+2/+1", "above_valence_edge_in_hse06_ev": 2.48, "below_conduction_edge_in_hse06_ev": -0.29, "above_valence_edge_in_r2scan_ev": 1.8, "notes_on_hse06": ["Here it lies above the conduction edge, so charge +1 is at best metastable."]}, {"charges": "+1/0", "above_valence_edge_in_hse06_ev": null, "below_conduction_edge_in_hse06_ev": null, "notes_on_hse06": ["Here there is no value, as a carrier is spread over the cell at charge 0."]}, {"charges": "0/−1", "above_valence_edge_in_hse06_ev": null, "below_conduction_edge_in_hse06_ev": null, "notes_on_hse06": ["Here there is no value, as a carrier is spread over the cell at charge 0 and −1."]}], "vertical_levels": [{"from_charge": "+2", "to_charge": "+3", "above_valence_edge_in_hse06_ev": 0.78, "below_conduction_edge_in_hse06_ev": 1.41}, {"from_charge": "+1", "to_charge": "+2", "above_valence_edge_in_hse06_ev": 1.37, "below_conduction_edge_in_hse06_ev": 0.82}], "u_by_charge_in_hse06_ev": {"+2": 0.69}, "states_in_hse06": [{"charge": "+3", "unpaired_electrons": 0, "lowest_of_the_charges_tried_at_fermi_levels": "below 1.79 eV", "formation_energy_in_r2scan_ev": -4.66, "correction_included_in_hse06_ev": 1.1, "bonds_of_the_added_Mo": "O at 1.79, O at 1.81, O at 1.82, O at 1.96, O at 2.06, O at 2.29 Å", "unpaired_electrons_tried_in_either_method": [0], "starts": {"HSE06": 3, "r²SCAN": 8}, "largest_force_ev_per_angstrom": 0.049, "relaxed_positions_of_atoms_that_moved_over_0.15_angstrom": {"In2": [7.64, 2.18, 7.71], "In23": [0.8, 11.01, 3.88], "In34": [2.28, 2.7, 3.83], "In37": [7.11, 7.62, 5.23], "In39": [9.61, 8.41, 7.88], "O44": [8.15, 3.38, 5.86], "O47": [2.44, 4.69, 4.59], "O49": [4.64, 5.42, 6.15], "O53": [3.63, 3.24, 7.96], "O54": [5.7, 2.11, 6.23], "O65": [6.57, 3.76, 8.54], "O71": [9.41, 6.26, 1.83], "O79": [8.67, 3.85, 2.79], "O82": [0.72, 3.58, 7.53], "O86": [10.42, 4.31, 5.03], "O90": [9.8, 1.88, 8.12], "O91": [4.21, 1.72, 3.47], "O93": [8.66, 6.19, 4.46], "O99": [1.46, 1.1, 2.68], "O103": [9.26, 4.77, 7.81], "Mo105": [9.37, 5.32, 6.07]}}, {"charge": "+2", "unpaired_electrons": 1, "carriers": "on or beside the defect", "lowest_of_the_charges_tried_at_fermi_levels": "above 1.79 eV", "formation_energy_in_r2scan_ev": -3.47, "correction_included_in_hse06_ev": 0.5, "bonds_of_the_added_Mo": "O at 1.76, O at 1.95, O at 1.96, O at 1.97, O at 2.15, O at 2.41 Å", "atoms_with_most_spin": [{"atom": "Mo105", "spin": 0.81}], "other_minima": [{"uncorrected_energy_over_this_in_hse06_ev": 0.57, "unpaired_electrons": 1, "carriers": "some spread over the cell"}], "unpaired_electrons_tried_in_either_method": [1], "starts": {"HSE06": 4, "r²SCAN": 9}, "largest_force_ev_per_angstrom": 0.023, "relaxed_positions_of_atoms_that_moved_over_0.15_angstrom": {"In11": [1.47, 7.05, 5.43], "O42": [11.32, 8.21, 8.92], "O44": [8.27, 3.25, 6.05], "O48": [10.23, 6.46, 6.55], "O82": [0.31, 3.78, 7.32], "O86": [10.43, 3.96, 4.85], "Mo105": [9.73, 4.77, 6.49]}}, {"charge": "+1", "unpaired_electrons": 2, "carriers": "on or beside the defect", "formation_energy_in_r2scan_ev": -1.67, "correction_included_in_hse06_ev": 0.15, "bonds_of_the_added_Mo": "O at 1.97, O at 1.99, O at 2.03, O at 2.13, O at 2.20, O at 2.24 Å", "atoms_with_most_spin": [{"atom": "Mo105", "spin": 1.61}], "other_minima": [{"uncorrected_energy_over_this_in_hse06_ev": 0.22, "unpaired_electrons": 2, "carriers": "some away from the defect"}, {"uncorrected_energy_over_this_in_hse06_ev": 0.78, "unpaired_electrons": 0, "carriers": "some spread over the cell"}, {"uncorrected_energy_over_this_in_hse06_ev": 0.89, "unpaired_electrons": 0}], "unpaired_electrons_tried_in_either_method": [0, 2], "starts": {"HSE06": 5, "r²SCAN": 13}, "largest_force_ev_per_angstrom": 0.016, "relaxed_positions_of_atoms_that_moved_over_0.15_angstrom": {"In34": [2.21, 2.75, 3.82], "O47": [2.44, 4.7, 4.61], "O86": [10.39, 3.99, 4.82], "O103": [9.07, 4.38, 8.2]}}, {"charge": "0", "unpaired_electrons": 3, "carriers": "some spread over the cell", "bonds_of_the_added_Mo": "O at 1.96, O at 1.99, O at 2.03, O at 2.13, O at 2.20, O at 2.24 Å", "atoms_with_most_spin": [{"atom": "Mo105", "spin": 1.62}, {"atom": "O48", "spin": 0.1, "from_the_added_atom_angstrom": 2.0, "bonds": "Mo at 2.03, In at 2.17, In at 2.20 Å"}], "other_minima": [{"uncorrected_energy_over_this_in_hse06_ev": 0.0, "unpaired_electrons": 1}, {"uncorrected_energy_over_this_in_hse06_ev": 0.2, "unpaired_electrons": 1}], "unpaired_electrons_tried_in_either_method": [1, 3], "starts": {"HSE06": 5, "r²SCAN": 12}, "largest_force_ev_per_angstrom": 0.021, "relaxed_positions_of_atoms_that_moved_over_0.15_angstrom": {"In34": [2.21, 2.75, 3.82], "O86": [10.39, 3.99, 4.82], "O103": [9.07, 4.39, 8.2]}}, {"charge": "−1", "unpaired_electrons": 2, "carriers": "some spread over the cell", "bonds_of_the_added_Mo": "O at 1.96, O at 1.99, O at 2.03, O at 2.13, O at 2.20, O at 2.25 Å", "atoms_with_most_spin": [{"atom": "Mo105", "spin": 1.61}], "other_minima": [{"uncorrected_energy_over_this_in_hse06_ev": 0.7, "unpaired_electrons": 4}, {"uncorrected_energy_over_this_in_hse06_ev": 0.99, "unpaired_electrons": 4}], "unpaired_electrons_tried_in_either_method": [0, 2, 4], "starts": {"HSE06": 4, "r²SCAN": 14}, "largest_force_ev_per_angstrom": 0.024, "relaxed_positions_of_atoms_that_moved_over_0.15_angstrom": {"In34": [2.21, 2.75, 3.81], "O86": [10.39, 3.99, 4.82], "O103": [9.07, 4.4, 8.19]}}]}